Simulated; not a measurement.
{"formula": "Y2AgAu3", "space_group": "P-3m1", "property": "optical response and colour of a metal", "method": {"name": "r²SCAN", "program": "dft", "known_error": "In our tests on 21 metals, its reflectance near 633 nm missed the measured one by 4 percentage points in the median, but by 19 to 28 in copper, TiN and AuAl₂, and in an earlier test by 38 in VN."}, "notes": ["The spectrum is that of independent particles, without local fields or spin–orbit coupling. The free electrons' damping isn't calculated, but taken as 0.1 eV. The transitions between bands are smeared by 0.1 eV, and their lifetimes, which would smooth peaks and dips, are left out.", "A reflectance is a flat surface's at normal incidence, and the colour is that of its mirror reflection in daylight. They and ε are means over polarisations. The film is free-standing and has that mean ε, and the sunlight is AM1.5G. The sphere is far smaller than the wavelength, and a value for a range is a mean over photon energy.", "r²SCAN puts the filled d bands of Au too high, so any transitions from them begin too low, in a true metal by some tenths of an eV.", "The lowest plasmon is taken as the first energy at which ε₁ rises through zero with an ε₂ under 2, or under 5 if that zero is sharp. The strongest peak of energy loss can lie far higher. Over 8 eV ε₁ often grazes zero, so the plasmon can be many eV wide, and another zero could have counted. Its energy hasn't been tested against measurement."], "values": {"unscreened_plasma_energy_of_free_electrons_eV": 4.14, "least_unscreened_plasma_energy_over_polarisations_eV": 3.97, "polarisation_of_plasmon_and_onset": "none, as they are those of the mean ε", "lowest_plasmon_eV": 11.84, "interband_onset_eV": null, "reflectance_percent": {"450 nm": 43, "550 nm": 55, "633 nm": 58, "650 nm": 60}, "permittivity_at_633_nm": {"ε1": -5.9, "ε2": 9.6}, "interband_ε2": {"0.5 eV": 125, "0.75 eV": 68, "1 eV": 30, "1.25 eV": 15, "1.5 eV": 12, "2 eV": 9.6, "3 eV": 5.9, "5 eV": 6.2}, "plasmonic_quality_−ε1/ε2_at_633_nm": 0.61, "colour_CIELAB": {"L*": 79, "a*": -2, "b*": 12, "C*": 12}, "sunlight_absorbed_by_an_opaque_piece_percent": 33, "daylight_through_a_10_nm_film_percent": 41, "width_of_hyperbolic_range_eV": 0.0, "absorption_of_a_small_sphere_in_water_um2_per_um3": {"400 to 700 nm": 32, "700 to 1350 nm": 4.9}, "mean_interband_ε2_from_800_to_2500_nm": 43}, "structure": {"cell": {"a": 4.968, "c": 11.934}, "sites": [["Y", "1a", 0, 0, 0], ["Y", "1b", 0, 0, 0.5], ["Y", "2d", "1/3", "2/3", 0.1907], ["Ag", "2d", "1/3", "2/3", 0.6763], ["Au", "2c", 0, 0, 0.2468], ["Au", "2d", "1/3", "2/3", 0.4363], ["Au", "2d", "1/3", "2/3", 0.932]], "relaxed_in": "r²SCAN", "starting_structure": "a calculated one from the Alexandria database"}, "ground_state": {"method": "r²SCAN", "program": "dft", "energy_above_hull_meV_per_atom": 58, "magnetic_order": "none"}, "notes_on_the_results": {"notes": ["The free electrons' plasma energy is 4.14 eV (4.2 across c and 4.0 along c). The mean ε₁ first rises through zero at 3.06 eV, but with an ε₂ of 5.9 that is too damped to count as a plasmon. The lowest zero that is sharp, or has little loss, is the plasmon at 11.84 eV.", "Up to 8 eV, the mean ε₂ of the transitions between bands has a local peak of 8.4 at 4.1 eV. It is already over 1 at 0.3 eV, the lowest energy that is looked at, so no onset is given. A clear window, in which it stays under 1 just above the plasmon, is looked for only where the plasmon lies under 5 eV.", "At 633 nm, depending on the polarisation, it reflects 56% across c and 60% along c, a contrast of 4 points.", "Between 0.5 and 5 eV, a small sphere of it in water absorbs with its most prominent peak at 2.92 eV, where its cross-section for each volume is 44 μm² per μm³ and ε is −2.7 + 5.0i for the polarisation that absorbs most. By 5 eV that cross-section has risen further, to 66. The sphere's plasmon needs ε₁ near −3.5 and a small ε₂.", "From 5.68 eV to 6.30 eV, ε₁ is negative for one polarisation and positive for another, and that is the widest of several such stretches. But to count as hyperbolic it has to be larger in size than ε₂ in both, and no such range is 0.05 eV wide. Within that stretch it comes nearest at 6.16 eV, where ε is 0.51 + 6.2i across c and −0.51 + 5.7i along c.", "The remaining notes are on the crystal's structure and ground state.", "The crystal lies 58 meV per atom above another structure of this formula, one from OQMD in space group P4mm."]}, "run_times": {"this_property": ["r²SCAN single point with independent-particle optics (12 atoms, 243 k-points, 193 bands, k·p interpolation between the k-points): 88 s on 4 vCPUs (AMD EPYC)."]}}